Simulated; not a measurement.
{"material": "MgS/In₀.₃₇₅Al₀.₅₆₂₅Ga₀.₀₆₂₅P on GaAs(110)", "family": "junctions between semiconductors of different families", "design": {"substrate": "GaAs", "face": "110", "first": "MgS", "second": "In0.375Al0.5625Ga0.0625P"}, "junction": "MgS/In₀.₃₇₅Al₀.₅₆₂₅Ga₀.₀₆₂₅P on GaAs(110)", "substrate": "GaAs", "face": "110", "method": "VASP. Each layer is strained to the substrate's lattice and relaxed in r²SCAN+rVV10. Its band edges are HSE06's, plus the shift that spin–orbit coupling gives the valence edge in r²SCAN. A superlattice of the two, relaxed in r²SCAN, lines them up. An alloy's conduction edge is the centre of its lowest unfolded valley. Its valence edge comes from the centre of its cell's three top levels, split again by the standard three-band formula, with its parents' calculated splitting under this strain and the cell's own strength of spin–orbit coupling.", "check_against_measurements": {"summary": "Against 14 measured junctions between families, the barrier for holes missed by 0.38 eV on average and by up to 0.75. Ten have germanium or its tin alloy as one side, six of them from one laboratory, and all ten steps came out too large in size. Only two join a III–V to a II–VI, and both came out about 0.2 eV too small. The other two, with silicon and copper chloride, came out 0.6 eV too small, and silicon-rich layers were left out of these rules after that was seen. Ten were measured on (001), where the offset depends on the interface's make-up, and all were calculated on (110). Barriers for electrons missed by 0.34 on average, their changes were no better than predicting none, and the gaps weren't scored.", "properties": {"barrier for holes": {"bar": "missed, with values 0.38 eV off on average against a bar of 0.34, though its error in a change is 0.17 where predicting no change has 0.49", "least_change_taken_as_resolved": "0.65 eV"}}, "failed": {"barrier for electrons": "an error in a change of 0.34 eV, against a bar of 0.17 and 0.33 for predicting no change"}}, "limits": "The atoms are at rest and the interfaces abrupt. Each layer is taken as coherent and uniform, whether or not it could be grown so. This method's gaps are mostly too small, by up to about 0.3 eV in cubic III–V compounds, 0.5 in cubic II–VI ones and 0.9 in ZnO, so it can close a narrow gap that is really open. Real interfaces between families mix and dope each other, which is left out. Against the centre of the top levels in cells of 256 atoms, in r²SCAN without spin–orbit coupling, an alloy's valence edge was mostly within 0.04 eV, but up to 0.12 too low in alloys of very unlike anions, whose highest, partly localised level lay up to 0.18 above it. The small cell also mixes the valleys, so the conduction edge can lie 0.3 eV above the cell's lowest level, and is then uncertain by about 0.1.", "definition": "A barrier is the step in energy that a carrier meets in passing from the first layer into the second, as the mean of the superlattice's two interfaces. For electrons it is the second layer's conduction edge less the first's, and for holes the first layer's valence edge less the second's.", "barriers_eV": {"HSE06": {"electrons": -0.337, "holes": -2.017}, "HSE06 with spin–orbit coupling": {"electrons": -0.337, "holes": -2.009}}, "alignment_as_calculated": "of type I, with both carriers in the second layer, though its smaller barrier is near enough to zero for the method's error to change the type", "first_layer": {"material": "MgS", "cell": "four atoms", "unstrained_a_by_Vegards_law_A": 5.647, "mean_strain_in_plane_percent": 0.07, "strain_along_growth_axis_percent": -0.15, "mean_tensile_stress_in_plane_GPa": -0.1, "mean_bond_lengths_A": {"Mg–S": 2.445}, "band_gap_eV": {"HSE06": 4.554, "HSE06 with spin–orbit coupling": 4.532}, "HSE06_valleys_above_conduction_edge_eV": {"Γ": [0.0], "X": [0.29, 0.29, 0.29], "Δ": [0.49, 0.49, 0.5], "L": [1.71, 1.71, 1.72, 1.72]}, "r2SCAN_splitting_of_top_two_valence_bands_eV": 0.009, "structure_before_relaxing": {"cell_A": [[3.996, 0.0, 0.0], [0.0, 5.651, 0.0], [0.0, 0.0, 3.991]], "symbols": ["Mg", "S", "Mg", "S"], "positions_A": [[0.0, 0.0, 0.998], [0.0, 1.413, 2.994], [1.998, 2.826, 2.994], [1.998, 4.238, 0.998]]}, "structure_after_relaxing": {"cell_A": [[3.996, 0.0, 0.0], [0.0, 5.651, 0.0], [0.0, 0.0, 3.987]], "symbols": ["Mg", "S", "Mg", "S"], "positions_A": [[-0.0, -0.001, 0.997], [0.0, 1.414, 2.99], [1.998, 2.824, 2.99], [1.998, 4.239, 0.997]]}}, "second_layer": {"material": "In0.375Al0.5625Ga0.0625P", "cell": "one special quasirandom structure of 32 atoms", "unstrained_a_by_Vegards_law_A": 5.62, "mean_strain_in_plane_percent": 0.55, "strain_along_growth_axis_percent": -0.5, "mean_tensile_stress_in_plane_GPa": 1.1, "mean_bond_lengths_A": {"Al–P": 2.385, "Ga–P": 2.403, "In–P": 2.532}, "band_gap_eV": {"HSE06": 2.201, "HSE06 with spin–orbit coupling": 2.187}, "HSE06_valleys_above_conduction_edge_eV": {"X": [0.06, 0.06, 0.0], "Δ": [0.17, 0.17, 0.11], "Γ": [0.54], "L": [0.57, 0.58, 0.67, 0.65]}, "splitting_of_top_two_valence_bands_from_its_parents_under_this_strain_eV": 0.048, "small_cells_own_highest_level_above_the_valence_edge_eV": 0.03, "structure_before_relaxing": {"cell_A": [[7.992, 0.0, 0.0], [0.0, 11.302, 0.0], [0.0, 0.0, 7.922]], "symbols": ["In", "P", "In", "P", "Al", "P", "Al", "P", "In", "P", "Al", "P", "In", "P", "Al", "P", "Al", "P", "In", "P", "Al", "P", "Al", "P", "In", "P", "Ga", "P", "Al", "P", "Al", "P"], "positions_A": [[0.0, 0.0, 0.99], [0.0, 1.413, 2.971], [1.998, 2.826, 2.971], [1.998, 4.238, 0.99], [0.0, 0.0, 4.951], [0.0, 1.413, 6.931], [1.998, 2.826, 6.931], [1.998, 4.238, 4.951], [0.0, 5.651, 0.99], [0.0, 7.064, 2.971], [1.998, 8.476, 2.971], [1.998, 9.889, 0.99], [0.0, 5.651, 4.951], [0.0, 7.064, 6.931], [1.998, 8.476, 6.931], [1.998, 9.889, 4.951], [3.996, 0.0, 0.99], [3.996, 1.413, 2.971], [5.994, 2.826, 2.971], [5.994, 4.238, 0.99], [3.996, 0.0, 4.951], [3.996, 1.413, 6.931], [5.994, 2.826, 6.931], [5.994, 4.238, 4.951], [3.996, 5.651, 0.99], [3.996, 7.064, 2.971], [5.994, 8.476, 2.971], [5.994, 9.889, 0.99], [3.996, 5.651, 4.951], [3.996, 7.064, 6.931], [5.994, 8.476, 6.931], [5.994, 9.889, 4.951]]}, "structure_after_relaxing": {"cell_A": [[7.992, 0.0, 0.0], [0.0, 11.302, 0.0], [0.0, 0.0, 7.908]], "symbols": ["In", "P", "In", "P", "Al", "P", "Al", "P", "In", "P", "Al", "P", "In", "P", "Al", "P", "Al", "P", "In", "P", "Al", "P", "Al", "P", "In", "P", "Ga", "P", "Al", "P", "Al", "P"], "positions_A": [[0.001, -0.06, 0.943], [0.0, 1.298, 3.067], [2.034, 2.769, 2.999], [1.997, 4.153, 0.892], [-0.0, -0.048, 4.976], [0.001, 1.477, 6.804], [2.03, 2.775, 6.885], [2.109, 4.269, 5.041], [-0.002, 5.698, 0.961], [-0.001, 7.248, 2.968], [2.026, 8.525, 3.0], [2.109, 9.806, 0.979], [-0.001, 5.698, 4.972], [0.0, 7.294, 6.921], [2.029, 8.525, 6.891], [1.998, 9.916, 4.959], [3.996, -0.062, 0.954], [3.997, 1.187, 2.963], [5.958, 2.769, 3.0], [5.994, 4.152, 0.892], [3.995, -0.056, 4.973], [3.998, 1.366, 6.915], [5.964, 2.775, 6.886], [5.884, 4.267, 5.042], [3.997, 5.697, 0.96], [3.992, 7.135, 3.071], [5.96, 8.524, 3.001], [5.885, 9.809, 0.978], [3.998, 5.699, 4.972], [3.996, 7.18, 6.809], [5.963, 8.522, 6.893], [5.992, 9.918, 4.963]]}}, "superlattice_before_relaxing": {"cell_A": [[7.992, 0.0, 0.0], [0.0, 11.302, 0.0], [0.0, 0.0, 31.764]], "symbols": ["Mg", "S", "Mg", "S", "Mg", "S", "Mg", "S", "Mg", "S", "Mg", "S", "Mg", "S", "Mg", "S", "Mg", "S", "Mg", "S", "Mg", "S", "Mg", "S", "Mg", "S", "Mg", "S", "Mg", "S", "Mg", "S", "Mg", "S", "Mg", "S", "Mg", "S", "Mg", "S", "Mg", "S", "Mg", "S", "Mg", "S", "Mg", "S", "Mg", "S", "Mg", "S", "Mg", "S", "Mg", "S", "Mg", "S", "Mg", "S", "Mg", "S", "Mg", "S", "In", "P", "In", "P", "Al", "P", "Al", "P", "In", "P", "Al", "P", "In", "P", "Al", "P", "Al", "P", "In", "P", "Al", "P", "Al", "P", "In", "P", "Ga", "P", "Al", "P", "Al", "P", "In", "P", "In", "P", "Al", "P", "Al", "P", "In", "P", "Al", "P", "In", "P", "Al", "P", "Al", "P", "In", "P", "Al", "P", "Al", "P", "In", "P", "Ga", "P", "Al", "P", "Al", "P"], "positions_A": [[0.0, 11.301, 0.997], [0.0, 1.414, 2.99], [1.998, 2.824, 2.99], [1.998, 4.239, 0.997], [0.0, 11.301, 4.984], [0.0, 1.414, 6.977], [1.998, 2.824, 6.977], [1.998, 4.239, 4.984], [0.0, 11.301, 8.971], [0.0, 1.414, 10.964], [1.998, 2.824, 10.964], [1.998, 4.239, 8.971], [0.0, 11.301, 12.958], [0.0, 1.414, 14.951], [1.998, 2.824, 14.951], [1.998, 4.239, 12.958], [0.0, 5.65, 0.997], [0.0, 7.065, 2.99], [1.998, 8.475, 2.99], [1.998, 9.89, 0.997], [0.0, 5.65, 4.984], [0.0, 7.065, 6.977], [1.998, 8.475, 6.977], [1.998, 9.89, 4.984], [0.0, 5.65, 8.971], [0.0, 7.065, 10.964], [1.998, 8.475, 10.964], [1.998, 9.89, 8.971], [0.0, 5.65, 12.958], [0.0, 7.065, 14.951], [1.998, 8.475, 14.951], [1.998, 9.89, 12.958], [3.996, 11.301, 0.997], [3.996, 1.414, 2.99], [5.994, 2.824, 2.99], [5.994, 4.239, 0.997], [3.996, 11.301, 4.984], [3.996, 1.414, 6.977], [5.994, 2.824, 6.977], [5.994, 4.239, 4.984], [3.996, 11.301, 8.971], [3.996, 1.414, 10.964], [5.994, 2.824, 10.964], [5.994, 4.239, 8.971], [3.996, 11.301, 12.958], [3.996, 1.414, 14.951], [5.994, 2.824, 14.951], [5.994, 4.239, 12.958], [3.996, 5.65, 0.997], [3.996, 7.065, 2.99], [5.994, 8.475, 2.99], [5.994, 9.89, 0.997], [3.996, 5.65, 4.984], [3.996, 7.065, 6.977], [5.994, 8.475, 6.977], [5.994, 9.89, 4.984], [3.996, 5.65, 8.971], [3.996, 7.065, 10.964], [5.994, 8.475, 10.964], [5.994, 9.89, 8.971], [3.996, 5.65, 12.958], [3.996, 7.065, 14.951], [5.994, 8.475, 14.951], [5.994, 9.89, 12.958], [0.001, 11.242, 16.891], [0.0, 1.298, 19.015], [2.034, 2.769, 18.947], [1.997, 4.153, 16.84], [7.992, 11.254, 20.924], [0.001, 1.477, 22.751], [2.03, 2.775, 22.833], [2.109, 4.269, 20.989], [7.99, 5.698, 16.909], [7.99, 7.248, 18.915], [2.026, 8.525, 18.947], [2.109, 9.806, 16.926], [7.991, 5.698, 20.92], [0.0, 7.294, 22.869], [2.029, 8.525, 22.839], [1.998, 9.916, 20.907], [3.996, 11.24, 16.902], [3.997, 1.187, 18.911], [5.958, 2.769, 18.948], [5.994, 4.152, 16.84], [3.995, 11.246, 20.921], [3.998, 1.366, 22.863], [5.964, 2.775, 22.834], [5.884, 4.267, 20.99], [3.997, 5.697, 16.908], [3.992, 7.135, 19.019], [5.96, 8.524, 18.949], [5.885, 9.809, 16.926], [3.998, 5.699, 20.92], [3.996, 7.18, 22.757], [5.963, 8.522, 22.84], [5.992, 9.918, 20.91], [0.001, 11.242, 24.799], [0.0, 1.298, 26.923], [2.034, 2.769, 26.855], [1.997, 4.153, 24.748], [7.992, 11.254, 28.832], [0.001, 1.477, 30.66], [2.03, 2.775, 30.741], [2.109, 4.269, 28.897], [7.99, 5.698, 24.817], [7.99, 7.248, 26.824], [2.026, 8.525, 26.856], [2.109, 9.806, 24.834], [7.991, 5.698, 28.828], [0.0, 7.294, 30.777], [2.029, 8.525, 30.747], [1.998, 9.916, 28.815], [3.996, 11.24, 24.81], [3.997, 1.187, 26.819], [5.958, 2.769, 26.856], [5.994, 4.152, 24.748], [3.995, 11.246, 28.829], [3.998, 1.366, 30.771], [5.964, 2.775, 30.742], [5.884, 4.267, 28.898], [3.997, 5.697, 24.816], [3.992, 7.135, 26.927], [5.96, 8.524, 26.857], [5.885, 9.809, 24.834], [3.998, 5.699, 28.828], [3.996, 7.18, 30.665], [5.963, 8.522, 30.748], [5.992, 9.918, 28.819]]}, "superlattice_after_relaxing": {"cell_A": [[7.992, 0.0, 0.0], [0.0, 11.302, 0.0], [0.0, 0.0, 31.764]], "symbols": ["Mg", "S", "Mg", "S", "Mg", "S", "Mg", "S", "Mg", "S", "Mg", "S", "Mg", "S", "Mg", "S", "Mg", "S", "Mg", "S", "Mg", "S", "Mg", "S", "Mg", "S", "Mg", "S", "Mg", "S", "Mg", "S", "Mg", "S", "Mg", "S", "Mg", "S", "Mg", "S", "Mg", "S", "Mg", "S", "Mg", "S", "Mg", "S", "Mg", "S", "Mg", "S", "Mg", "S", "Mg", "S", "Mg", "S", "Mg", "S", "Mg", "S", "Mg", "S", "In", "P", "In", "P", "Al", "P", "Al", "P", "In", "P", "Al", "P", "In", "P", "Al", "P", "Al", "P", "In", "P", "Al", "P", "Al", "P", "In", "P", "Ga", "P", "Al", "P", "Al", "P", "In", "P", "In", "P", "Al", "P", "Al", "P", "In", "P", "Al", "P", "In", "P", "Al", "P", "Al", "P", "In", "P", "Al", "P", "Al", "P", "In", "P", "Ga", "P", "Al", "P", "Al", "P"], "positions_A": [[0.001, 11.289, 0.908], [0.001, 1.297, 2.972], [1.997, 2.696, 2.947], [2.001, 4.117, 0.926], [0.001, 11.172, 4.947], [0.001, 1.292, 6.929], [2.001, 2.699, 6.924], [2.0, 4.119, 4.93], [0.001, 11.176, 8.921], [0.001, 1.301, 10.899], [2.0, 2.702, 10.897], [2.001, 4.121, 8.909], [0.001, 11.187, 12.889], [0.001, 1.304, 14.882], [2.005, 2.714, 14.913], [2.005, 4.097, 12.892], [0.0, 5.595, 0.957], [0.001, 6.942, 2.998], [1.999, 8.347, 2.926], [2.009, 9.834, 0.942], [0.001, 5.526, 4.974], [0.001, 6.953, 6.949], [2.001, 8.359, 6.923], [2.001, 9.766, 4.919], [0.001, 5.53, 8.933], [0.001, 6.939, 10.924], [1.999, 8.352, 10.913], [2.0, 9.77, 8.918], [0.001, 5.507, 12.911], [0.001, 7.051, 14.809], [2.014, 8.436, 14.903], [2.0, 9.801, 12.877], [3.996, 11.294, 0.92], [3.997, 1.304, 2.98], [5.996, 2.695, 2.947], [5.992, 4.117, 0.927], [3.997, 11.175, 4.957], [3.997, 1.287, 6.949], [5.993, 2.7, 6.924], [5.994, 4.119, 4.93], [3.997, 11.18, 8.952], [3.997, 1.295, 10.951], [5.994, 2.702, 10.897], [5.993, 4.121, 8.909], [3.997, 11.182, 12.953], [3.998, 1.228, 15.042], [5.989, 2.714, 14.911], [5.989, 4.098, 12.891], [3.997, 5.601, 0.909], [3.997, 6.939, 2.96], [5.995, 8.347, 2.925], [5.984, 9.834, 0.94], [3.997, 5.53, 4.949], [3.997, 6.949, 6.932], [5.994, 8.36, 6.924], [5.994, 9.766, 4.919], [3.997, 5.533, 8.922], [3.997, 6.942, 10.915], [5.995, 8.353, 10.914], [5.994, 9.77, 8.918], [3.997, 5.51, 12.9], [3.995, 7.014, 14.822], [5.978, 8.431, 14.904], [5.994, 9.801, 12.88], [-0.002, 11.205, 17.053], [-0.001, 1.432, 19.048], [2.038, 2.904, 18.978], [1.996, 4.264, 16.862], [7.991, 11.386, 20.968], [-0.001, 1.603, 22.797], [2.028, 2.897, 22.885], [2.109, 4.384, 21.038], [7.989, 5.747, 17.019], [7.989, 7.382, 18.942], [2.029, 8.654, 19.012], [2.117, 9.847, 16.978], [7.991, 5.813, 20.95], [-0.001, 7.409, 22.904], [2.025, 8.646, 22.891], [1.995, 10.043, 20.966], [3.995, 11.249, 17.011], [3.996, 1.31, 18.939], [5.953, 2.905, 18.978], [5.992, 4.262, 16.86], [3.993, 11.374, 20.957], [3.996, 1.491, 22.896], [5.963, 2.897, 22.885], [5.883, 4.384, 21.039], [3.996, 5.742, 17.055], [3.991, 7.265, 19.084], [5.955, 8.657, 19.019], [5.874, 9.847, 16.977], [3.997, 5.815, 20.978], [3.995, 7.302, 22.809], [5.964, 8.643, 22.893], [5.992, 10.047, 20.973], [-0.0, 11.366, 24.844], [-0.0, 1.413, 26.972], [2.035, 2.888, 26.918], [1.997, 4.27, 24.804], [7.991, 11.377, 28.887], [-0.0, 1.575, 30.726], [2.015, 2.858, 30.723], [2.103, 4.418, 28.948], [7.989, 5.817, 24.864], [7.99, 7.377, 26.866], [2.026, 8.651, 26.901], [2.107, 9.929, 24.881], [7.991, 5.85, 28.885], [0.0, 7.326, 30.926], [2.007, 8.563, 30.751], [1.996, 10.024, 28.872], [3.995, 11.361, 24.835], [3.996, 1.301, 26.838], [5.957, 2.888, 26.919], [5.992, 4.269, 24.804], [3.995, 11.366, 28.846], [3.996, 1.536, 30.709], [5.977, 2.858, 30.724], [5.889, 4.416, 28.949], [3.995, 5.816, 24.87], [3.99, 7.259, 26.976], [5.958, 8.649, 26.902], [5.884, 9.933, 24.88], [3.997, 5.854, 28.899], [3.996, 7.256, 30.794], [5.985, 8.563, 30.75], [5.994, 10.026, 28.874]]}, "run_times": ["r²SCAN+rVV10 relaxation of a strained layer in VASP, 2 runs (4 to 32 atoms): 64 to 1,296 s each on 16 vCPUs (AMD EPYC, Intel Xeon).", "r²SCAN and HSE06 levels of a strained layer in VASP, 2 runs (4 to 32 atoms): 69 to 841 s each on 16 vCPUs (AMD EPYC, Intel Xeon).", "r²SCAN levels of a strained layer, without and with spin–orbit coupling, in VASP, 2 runs (4 to 32 atoms): 46 to 327 s each on 16 vCPUs (AMD EPYC).", "r²SCAN relaxation of the superlattice in VASP (128 atoms): 2,529 s on 60 vCPUs (AMD EPYC)."]}